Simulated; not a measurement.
{"subject": "A step of wet etching: the Si–Ge bond of SiH₂(GeH₃)–GeH₃, attacked in water by HF₂⁻, with 3 further water molecules", "context": "The cluster is a free molecule that stands for one site of SiGe, with no lattice to hold it. The etchant is met in buffered and dilute HF. Clusters and etchants are crossed systematically, so this needn't be a workable etch, and one step's rate isn't a film's etch rate.", "cluster_smiles": "[GeH3][SiH2:1][GeH3:2]", "etchant_smiles": "[F-:3].F", "numbered_atoms": "1 is the centre, 2 leaves it, and 3 or an atom like it attacks. Protons on N, O, S and halogens are free to move, so the names are of the starting forms.", "total_charge": -1, "method": {"search": "A learned potential (OrbMol-v2), with a correction for the solvent that we fitted to DFT, searched at random for the complexes, intermediates and saddles, with protons passing directly or by way of the other molecules. It kept only paths on which the named etchant breaks the named bond, though a water may bind the centre too, and which leave the cluster's other bonds whole. So an attack by another of the molecules, on another bond or on a capping group may be faster. Most of that search ran on a quicker network that we taught to copy the potential, which then refined the lowest. All structures are closed shells, so no path by way of radicals, or of the solid's own electrons and holes, was searched.", "structures_and_vibrations": "B3LYP-D4 in PySCF, in a C-PCM continuum of water with SMD's radii (but at least 2 Å for metals), then converged the lowest candidates, followed each saddle downhill to both its ends by relaxations in short steps, and gave the vibrations, by differences of its forces. Its basis is def2-SVP on H to F, and def2-TZVP on heavier atoms without the main groups' f functions, with diffuse functions on N, chalcogens and halogens. Every structure, vibration and energy here is from DFT or beyond. ", "energies": "Final energies are single points by PySCF, in the def2-TZVPD basis with density fitting, in SMD's continuum of water at 25 °C, with SMD18's radii for Br and I and at least 2 Å for each metal. Elements past Kr have def2's scalar-relativistic core potentials, and there is no other relativity, no spin–orbit coupling and no counterpoise correction. The second continuum is C-PCM, with 1.2 times the van der Waals radii (1.32 Å for H, and at least 2.4 Å for metals) and no surface tensions. The values in a vacuum are on the same structures. There most ions with two or more negative charges don't bind their last electrons, which only the basis holds in. CCSD(T) is a composite estimate of its basis limit in a vacuum, with ωB97M-V's solvation energy added: Hartree–Fock in quadruple zeta, MP2's correlation extrapolated from triple and quadruple zeta (both by PySCF), and Psi4's DLPNO-CCSD(T) less its local MP2 in triple zeta, with its normal cut-offs, but for a tight one on pairs and looser ones on triples. The bases are jun-cc-pV(n+d)Z for H, B to F and Al to Cl, cc-pwCVnZ for the d block, and aug-cc-pwCVnZ less its highest diffuse shell for the heavier p block, with core potentials from Cu on. The d block's outer cores and the heavier p block's d shells are correlated, and other cores are frozen. On 14 small reactions of ours, the local approximation was 0.014 eV (0.6% of their mean size) from canonical CCSD(T) on average, and at most 0.04 eV (3%), and bound every complex a little too weakly.", "charges_and_bond_orders": "Charges, Wiberg's bond orders (both in intrinsic atomic orbitals) and frontier levels are ωB97M-V's in SMD. Atoms are numbered by their lines in that point's own structure, and angles are in degrees.", "free_energies": "A free energy adds to each method's energy the zero-point and thermal terms of a rigid rotor and harmonic oscillator, with Grimme's free-rotor entropy for soft modes, at 1 mol/L. Each state is the lowest arrangement that was found for it, with no symmetry number or entropy of conformers, so values are for one bond. Changes of conformer and of hydrogen bonds, the moves of protons away from an intermediate's centre or within the reactants' and products' complexes, and a metal's uptake of water are all taken to be fast.", "barriers_and_rates": "The barrier is the largest rise in free energy along the path, from the separate reactants, their complex, or any intermediate that is reached before that rise's top. B3LYP-D4, with estimated thermal terms, judges which minima off the path are so reached. But where such a minimum seemed deep enough to raise the barrier, and its way in lay within about 30 kJ/mol of that top, ωB97M-V at 25 °C settles it for all methods. Every method's barrier is along the path that is lowest by ωB97M-V, which needn't be its own lowest. Rates are Eyring's, with no tunnelling or recrossing. The continuum is that of pure water at 25 °C at every temperature, which is a rough stand-in for a hot or concentrated bath, and its own entropy is counted in the energy. Bringing molecules together costs a gas's entropy here, so a barrier from the separate reactants probably grows too fast with temperature, by roughly 15 kJ/mol in 100 K, and these rates give no reliable activation energy."}, "known_errors": "These calculations missed their check against measurements, in every method. On 31 measured rates of molecules in water, ωB97M-V's barriers are 13 kJ/mol (17%) off on average, which is over a hundredfold in rate. It orders 49 of 53 clearly different pairs of molecules' rates rightly, but its differences are about as far off as the measured ones are large. Against 19 etch rates of Si, Ge and their compounds, each taken as one site's barrier, it's 27 kJ/mol (30%) off, and orders only 16 of 21 clear pairs rightly, so it doesn't predict selectivities. Its 22 activation energies are 30 kJ/mol (51%) too low on average. No molecule tested an oxidation, fluoride's attack on Si, or any bond of Si or Ge but Si–O, and nothing tested HfO₂, ZrO₂, a low-k film or any III–V compound but AlN. For bonds of Ge, ωB97M-V rightly makes SiGe slower than Si in TMAH, but with a barrier 40 kJ/mol (46%) too high. That of Ge in H₂O₂ is 57 (83%) too high, which wrongly makes it slower than Si there, though it really etches far faster. In our own tests, three new searches in place of the one, with an earlier and less thorough way of following them up, moved 102 barriers by 4 kJ/mol (6%) on average, 13 of them by over 10, and by at most 26. Converging and vibrating the structures again in a triple-zeta basis on every atom moved 21 smaller cases' barriers by 1.2 kJ/mol (1.4%) on average, and by at most 4. The forces leave out the grid's response. Adding it, on a finer grid, moved 34 structures' free energies by 0.3 kJ/mol on average (0.4% of a typical barrier), and by at most 3.", "separate_reactants": {"about": "The zero of every level is the cluster alone at 1 mol/L, and the etchant together with its waters at 1 mol/L, each in the continuum. The etchant's waters are arranged as in a further search, for forms with fewer hydrogen bonds, whose softer vibrations lower the free energy. ", "cluster": {"centre": "Si2", "centre's_charge": 0.28, "centre's_neighbours": [{"atoms": "Si2–Ge3", "group": "GeH₃, which leaves", "length_ang": 2.39, "bond_order": 1.0, "charge": 0.23}, {"atoms": "Si2–Ge1", "group": "GeH₃", "length_ang": 2.391, "bond_order": 1.0, "charge": 0.23, "angle_from_the_leaving_atom": 111}, {"atoms": "Si2–H7", "group": "H", "length_ang": 1.488, "bond_order": 0.96, "charge": -0.12, "angle_from_the_leaving_atom": 110}, {"atoms": "Si2–H8", "group": "H", "length_ang": 1.488, "bond_order": 0.96, "charge": -0.12, "angle_from_the_leaving_atom": 109}], "highest_filled_eV": -9.557, "lowest_empty_eV": 1.316}, "etchant_with_its_waters": {"molecules": "HF₂⁻ + 3 H₂O", "highest_filled_eV": -11.33, "imaginary_modes_counted_as_real_per_cm": ["52i"]}}, "mechanism": "associative: the centre takes a new group, and the bond breaks afterwards", "lowest_path_found": [{"point": "the reactants' complex", "molecules": "Ge₂SiH₈ + HF₂⁻ + 3 H₂O", "free_energy_at_25_C_kJ_per_mol": {"ωB97M-V": 39.1, "PBE0-D3(BJ)": 36.5, "r²SCAN-D4": 35.3, "LC-ωPBE-D3(BJ)": 39.2, "CCSD(T)": 45.4, "ωB97M-V in C-PCM": 45.1}, "energy_without_thermal_terms_by_ωB97M-V_kJ_per_mol": -26.3, "centre": "Si2", "centre's_charge": 0.28, "centre's_neighbours": [{"atoms": "Si2–Ge3", "group": "GeH₃, which leaves", "length_ang": 2.389, "bond_order": 1.0, "charge": 0.23}, {"atoms": "Si2–Ge1", "group": "GeH₃", "length_ang": 2.391, "bond_order": 1.0, "charge": 0.23, "angle_from_the_leaving_atom": 110}, {"atoms": "Si2–H12", "group": "H", "length_ang": 1.488, "bond_order": 0.96, "charge": -0.11, "angle_from_the_leaving_atom": 110}, {"atoms": "Si2–H13", "group": "H", "length_ang": 1.484, "bond_order": 0.96, "charge": -0.12, "angle_from_the_leaving_atom": 110}]}, {"point": "saddle 1", "what": "Between the two ends of its descents, Si2–F4 forms.", "unstable_mode_per_cm": "67i", "that_mode_mostly_changes": ["Si2–F4"], "free_energy_at_25_C_kJ_per_mol": {"ωB97M-V": 67.5, "PBE0-D3(BJ)": 68.4, "r²SCAN-D4": 62.4, "LC-ωPBE-D3(BJ)": 76.3, "CCSD(T)": 76.1, "ωB97M-V in C-PCM": 58.1}, "energy_without_thermal_terms_by_ωB97M-V_kJ_per_mol": 0.2, "centre": "Si2", "centre's_charge": 0.5, "centre's_neighbours": [{"atoms": "Si2–Ge3", "group": "GeH₃, which leaves", "length_ang": 2.477, "bond_order": 0.85, "charge": 0.07}, {"atoms": "Si2–Ge1", "group": "GeH₃", "length_ang": 2.392, "bond_order": 0.97, "charge": 0.19, "angle_from_the_leaving_atom": 96}, {"atoms": "Si2–F4", "group": "F", "length_ang": 2.062, "bond_order": 0.21, "charge": -0.66, "hydrogen_bonds_accepted": 2, "angle_from_the_leaving_atom": 177}, {"atoms": "Si2–H12", "group": "H", "length_ang": 1.485, "bond_order": 0.93, "charge": -0.15, "angle_from_the_leaving_atom": 95}, {"atoms": "Si2–H13", "group": "H", "length_ang": 1.485, "bond_order": 0.92, "charge": -0.15, "angle_from_the_leaving_atom": 95}]}, {"point": "intermediate 1", "what": "an adduct", "molecules": "Ge₂SiH₈F⁻ + HF + 3 H₂O", "free_energy_at_25_C_kJ_per_mol": {"ωB97M-V": 65.0, "PBE0-D3(BJ)": 66.1, "r²SCAN-D4": 60.1, "LC-ωPBE-D3(BJ)": 75.0, "CCSD(T)": 72.9, "ωB97M-V in C-PCM": 54.9}, "energy_without_thermal_terms_by_ωB97M-V_kJ_per_mol": -1.7, "centre": "Si2", "centre's_charge": 0.53, "centre's_neighbours": [{"atoms": "Si2–Ge3", "group": "GeH₃, which leaves", "length_ang": 2.496, "bond_order": 0.82, "charge": 0.05}, {"atoms": "Si2–Ge1", "group": "GeH₃", "length_ang": 2.393, "bond_order": 0.97, "charge": 0.18, "angle_from_the_leaving_atom": 94}, {"atoms": "Si2–F4", "group": "F", "length_ang": 1.984, "bond_order": 0.24, "charge": -0.65, "hydrogen_bonds_accepted": 2, "angle_from_the_leaving_atom": 176}, {"atoms": "Si2–H12", "group": "H", "length_ang": 1.486, "bond_order": 0.92, "charge": -0.16, "angle_from_the_leaving_atom": 94}, {"atoms": "Si2–H13", "group": "H", "length_ang": 1.486, "bond_order": 0.92, "charge": -0.16, "angle_from_the_leaving_atom": 94}]}, {"point": "held point 1", "what": "No lower saddle was found for this part, in which Si2–Ge3 breaks. In its place this is the structure relaxed with Si2–Ge3 held apart, from which DFT falls to the bonded side when it's let go.", "force_left_on_that_bond_eV_per_ang": 0.14, "free_energy_at_25_C_kJ_per_mol": {"ωB97M-V": 85.2, "PBE0-D3(BJ)": 93.5, "r²SCAN-D4": 85.0, "LC-ωPBE-D3(BJ)": 110.2, "CCSD(T)": 95.7, "ωB97M-V in C-PCM": 82.2}, "energy_without_thermal_terms_by_ωB97M-V_kJ_per_mol": 23.4, "centre": "Si2", "centre's_charge": 0.92, "centre's_neighbours": [{"atoms": "Si2–Ge3", "group": "GeH₃, which leaves", "length_ang": 3.905, "bond_order": 0.06, "charge": -0.4}, {"atoms": "Si2–Ge1", "group": "GeH₃", "length_ang": 2.392, "bond_order": 0.97, "charge": 0.18, "angle_from_the_leaving_atom": 71}, {"atoms": "Si2–F5", "group": "F", "length_ang": 1.648, "bond_order": 0.59, "charge": -0.6, "hydrogen_bonds_accepted": 0, "angle_from_the_leaving_atom": 176}, {"atoms": "Si2–H12", "group": "H", "length_ang": 1.475, "bond_order": 0.92, "charge": -0.16, "angle_from_the_leaving_atom": 79}, {"atoms": "Si2–H13", "group": "H", "length_ang": 1.482, "bond_order": 0.92, "charge": -0.16, "angle_from_the_leaving_atom": 73}]}, {"point": "intermediate 2", "what": "an intermediate with the bond broken and a new group on the centre", "molecules": "GeSiH₅F + GeH₃⁻ + HF + 3 H₂O", "free_energy_at_25_C_kJ_per_mol": {"ωB97M-V": 82.1, "PBE0-D3(BJ)": 91.4, "r²SCAN-D4": 82.6, "LC-ωPBE-D3(BJ)": 108.6, "CCSD(T)": 93.2, "ωB97M-V in C-PCM": 75.4}, "energy_without_thermal_terms_by_ωB97M-V_kJ_per_mol": 19.2, "centre": "Si2", "centre's_charge": 0.9, "centre's_neighbours": [{"atoms": "Si2–Ge3", "group": "GeH₃, which leaves", "length_ang": 3.7, "bond_order": 0.05, "charge": -0.35}, {"atoms": "Si2–Ge1", "group": "GeH₃", "length_ang": 2.387, "bond_order": 0.97, "charge": 0.2, "angle_from_the_leaving_atom": 77}, {"atoms": "Si2–F5", "group": "F", "length_ang": 1.66, "bond_order": 0.56, "charge": -0.61, "hydrogen_bonds_accepted": 0, "angle_from_the_leaving_atom": 164}, {"atoms": "Si2–H12", "group": "H", "length_ang": 1.474, "bond_order": 0.92, "charge": -0.16, "angle_from_the_leaving_atom": 63}, {"atoms": "Si2–H13", "group": "H", "length_ang": 1.482, "bond_order": 0.92, "charge": -0.16, "angle_from_the_leaving_atom": 90}]}, {"point": "saddle 2", "what": "Between the two ends of its descents, Si2–F5 forms and H17 moves from F5 to O6.", "unstable_mode_per_cm": "140i", "that_mode_mostly_changes": ["Si2–F5", "O6–H17", "F5–H17"], "free_energy_at_25_C_kJ_per_mol": {"ωB97M-V": 84.2, "PBE0-D3(BJ)": 94.1, "r²SCAN-D4": 83.0, "LC-ωPBE-D3(BJ)": 111.0, "CCSD(T)": 100.7, "ωB97M-V in C-PCM": 81.9}, "energy_without_thermal_terms_by_ωB97M-V_kJ_per_mol": 20.9, "centre": "Si2", "centre's_charge": 0.94, "centre's_neighbours": [{"atoms": "Si2–Ge3", "group": "GeH₃, which leaves", "length_ang": 4.186, "bond_order": 0, "charge": -0.38}, {"atoms": "Si2–Ge1", "group": "GeH₃", "length_ang": 2.387, "bond_order": 0.97, "charge": 0.19, "angle_from_the_leaving_atom": 81}, {"atoms": "Si2–F4", "group": "F", "length_ang": 1.673, "bond_order": 0.54, "charge": -0.63, "hydrogen_bonds_accepted": 0, "angle_from_the_leaving_atom": 82}, {"atoms": "Si2–F5", "group": "F", "length_ang": 2.389, "bond_order": 0.14, "charge": -0.61, "hydrogen_bonds_accepted": 1, "angle_from_the_leaving_atom": 100}, {"atoms": "Si2–H12", "group": "H", "length_ang": 1.478, "bond_order": 0.92, "charge": -0.16, "angle_from_the_leaving_atom": 161}, {"atoms": "Si2–H13", "group": "H", "length_ang": 1.473, "bond_order": 0.92, "charge": -0.17, "angle_from_the_leaving_atom": 47}], "other_changing_bonds": [{"atoms": "F5–H17", "length_ang": 1.147, "bond_order": 0.4}, {"atoms": "O6–H17", "length_ang": 1.201, "bond_order": 0.43}], "other_imaginary_modes_counted_as_real_per_cm": ["30i"]}, {"point": "intermediate 3", "what": "an intermediate with the bond broken and a new group on the centre", "molecules": "GeSiH₅F₂⁻ + GeH₃⁻ + H₃O⁺ + 2 H₂O", "free_energy_at_25_C_kJ_per_mol": {"ωB97M-V": 82.0, "PBE0-D3(BJ)": 92.1, "r²SCAN-D4": 80.6, "LC-ωPBE-D3(BJ)": 108.9, "CCSD(T)": 100.5, "ωB97M-V in C-PCM": 83.9}, "energy_without_thermal_terms_by_ωB97M-V_kJ_per_mol": 9.6, "centre": "Si2", "centre's_charge": 0.99, "centre's_neighbours": [{"atoms": "Si2–Ge3", "group": "GeH₃, which leaves", "length_ang": 4.376, "bond_order": 0, "charge": -0.38}, {"atoms": "Si2–Ge1", "group": "GeH₃", "length_ang": 2.398, "bond_order": 0.94, "charge": 0.14, "angle_from_the_leaving_atom": 78}, {"atoms": "Si2–F4", "group": "F", "length_ang": 1.746, "bond_order": 0.44, "charge": -0.68, "hydrogen_bonds_accepted": 0, "angle_from_the_leaving_atom": 82}, {"atoms": "Si2–F5", "group": "F", "length_ang": 1.887, "bond_order": 0.34, "charge": -0.64, "hydrogen_bonds_accepted": 1, "angle_from_the_leaving_atom": 99}, {"atoms": "Si2–H12", "group": "H", "length_ang": 1.485, "bond_order": 0.9, "charge": -0.19, "angle_from_the_leaving_atom": 162}, {"atoms": "Si2–H13", "group": "H", "length_ang": 1.483, "bond_order": 0.9, "charge": -0.2, "angle_from_the_leaving_atom": 45}]}, {"point": "saddle 3", "what": "Between the two ends of its descents, H18 moves from O6 to O8 and H23 moves from O8 to Ge3.", "unstable_mode_per_cm": "123i", "that_mode_mostly_changes": ["O6–H18", "Ge3–H23", "O8–H18"], "free_energy_at_25_C_kJ_per_mol": {"ωB97M-V": 83.0, "PBE0-D3(BJ)": 91.3, "r²SCAN-D4": 77.4, "LC-ωPBE-D3(BJ)": 106.5, "CCSD(T)": 102.3, "ωB97M-V in C-PCM": 84.2}, "energy_without_thermal_terms_by_ωB97M-V_kJ_per_mol": 19.4, "centre": "Si2", "centre's_charge": 1.01, "centre's_neighbours": [{"atoms": "Si2–Ge3", "group": "GeH₃, which leaves", "length_ang": 4.369, "bond_order": 0, "charge": -0.29}, {"atoms": "Si2–Ge1", "group": "GeH₃", "length_ang": 2.401, "bond_order": 0.93, "charge": 0.14, "angle_from_the_leaving_atom": 77}, {"atoms": "Si2–F4", "group": "F", "length_ang": 1.76, "bond_order": 0.43, "charge": -0.69, "hydrogen_bonds_accepted": 0, "angle_from_the_leaving_atom": 80}, {"atoms": "Si2–F5", "group": "F", "length_ang": 1.837, "bond_order": 0.37, "charge": -0.66, "hydrogen_bonds_accepted": 1, "angle_from_the_leaving_atom": 101}, {"atoms": "Si2–H12", "group": "H", "length_ang": 1.487, "bond_order": 0.9, "charge": -0.2, "angle_from_the_leaving_atom": 162}, {"atoms": "Si2–H13", "group": "H", "length_ang": 1.485, "bond_order": 0.9, "charge": -0.2, "angle_from_the_leaving_atom": 46}], "other_changing_bonds": [{"atoms": "Ge3–H23", "length_ang": 2.084, "bond_order": 0.31}, {"atoms": "O6–H18", "length_ang": 1.368, "bond_order": 0.29}, {"atoms": "O8–H18", "length_ang": 1.096, "bond_order": 0.55}, {"atoms": "O8–H23", "length_ang": 1.078, "bond_order": 0.58}], "other_imaginary_modes_counted_as_real_per_cm": ["38i"]}, {"point": "the products' complex", "molecules": "GeSiH₅F₂⁻ + GeH₄ + 3 H₂O", "free_energy_at_25_C_kJ_per_mol": {"ωB97M-V": -43.4, "PBE0-D3(BJ)": -16.6, "r²SCAN-D4": -31.9, "LC-ωPBE-D3(BJ)": -27.9, "CCSD(T)": -30.4, "ωB97M-V in C-PCM": -42.5}, "energy_without_thermal_terms_by_ωB97M-V_kJ_per_mol": -108.4, "centre": "Si2", "centre's_charge": 0.99, "centre's_neighbours": [{"atoms": "Si2–Ge3", "group": "GeH₄, which leaves", "length_ang": 4.176, "bond_order": 0, "charge": 0.39}, {"atoms": "Si2–Ge1", "group": "GeH₃", "length_ang": 2.402, "bond_order": 0.94, "charge": 0.13}, {"atoms": "Si2–F4", "group": "F", "length_ang": 1.864, "bond_order": 0.35, "charge": -0.63, "hydrogen_bonds_accepted": 2}, {"atoms": "Si2–F5", "group": "F", "length_ang": 1.75, "bond_order": 0.44, "charge": -0.68, "hydrogen_bonds_accepted": 0}, {"atoms": "Si2–H12", "group": "H", "length_ang": 1.486, "bond_order": 0.9, "charge": -0.19}, {"atoms": "Si2–H13", "group": "H", "length_ang": 1.485, "bond_order": 0.9, "charge": -0.2}]}], "barrier": {"at_25_C_kJ_per_mol": {"ωB97M-V": 85.2, "PBE0-D3(BJ)": 94.1, "r²SCAN-D4": 85.0, "LC-ωPBE-D3(BJ)": 111.0, "CCSD(T)": 102.3, "ωB97M-V in C-PCM": 84.2}, "range_over_the_methods_kJ_per_mol": 26.8, "that_range_as_percent_of_ωB97M-V's_barrier": 31, "by_ωB97M-V_it_runs": "from the separate reactants to held point 1", "its_parts_by_ωB97M-V_kJ_per_mol": {"energy_in_a_vacuum": -17.3, "the_continuum": 40.6, "zero_point_energy": 4.2, "thermal_enthalpy": -3.0, "minus_T_times_entropy": 60.6}, "the_same_rise_by_the_structures'_B3LYP-D4_kJ_per_mol": 107.9}, "rates": [{"celsius": 25, "barrier_by_ωB97M-V_kJ_per_mol": 85.2, "log10_of_the_rate_per_second_with_1_mol_per_L_of_etchant": {"ωB97M-V": -2.1, "PBE0-D3(BJ)": -3.7, "r²SCAN-D4": -2.1, "LC-ωPBE-D3(BJ)": -6.6, "CCSD(T)": -5.1, "ωB97M-V in C-PCM": -2.0}, "log10_of_the_dilute_rate_constant_from_the_separate_reactants_by_ωB97M-V_L_per_mol_s": -2.1}, {"celsius": 80, "barrier_by_ωB97M-V_kJ_per_mol": 96.1, "log10_of_the_rate_per_second_with_1_mol_per_L_of_etchant": {"ωB97M-V": -1.3, "PBE0-D3(BJ)": -2.8, "r²SCAN-D4": -1.3, "LC-ωPBE-D3(BJ)": -5.3, "CCSD(T)": -4.0, "ωB97M-V in C-PCM": -1.3}}], "another_path": {"mechanism": "associative: the centre takes a new group, and the bond breaks afterwards", "points": ["the reactants' complex", "saddle 1", "intermediate 1", "held point 1", "intermediate 2", {"point": "saddle 4", "what": "Between the two ends of its descents, H17 moves from F5 to O8 and H22 moves from O8 to Ge3.", "unstable_mode_per_cm": "767i", "that_mode_mostly_changes": ["O8–H22", "Ge3–H22"], "free_energy_at_25_C_kJ_per_mol": {"ωB97M-V": 94.3, "PBE0-D3(BJ)": 101.6, "r²SCAN-D4": 87.6, "LC-ωPBE-D3(BJ)": 112.5, "CCSD(T)": 108.3, "ωB97M-V in C-PCM": 95.7}, "energy_without_thermal_terms_by_ωB97M-V_kJ_per_mol": 45.4, "centre": "Si2", "centre's_charge": 0.9, "centre's_neighbours": [{"atoms": "Si2–Ge3", "group": "GeH₃, which leaves", "length_ang": 3.683, "bond_order": 0.04, "charge": -0.17}, {"atoms": "Si2–Ge1", "group": "GeH₃", "length_ang": 2.39, "bond_order": 0.97, "charge": 0.2, "angle_from_the_leaving_atom": 77}, {"atoms": "Si2–F4", "group": "F", "length_ang": 1.66, "bond_order": 0.57, "charge": -0.6, "hydrogen_bonds_accepted": 1, "angle_from_the_leaving_atom": 162}, {"atoms": "Si2–H12", "group": "H", "length_ang": 1.475, "bond_order": 0.92, "charge": -0.16, "angle_from_the_leaving_atom": 60}, {"atoms": "Si2–H13", "group": "H", "length_ang": 1.481, "bond_order": 0.92, "charge": -0.15, "angle_from_the_leaving_atom": 91}], "other_changing_bonds": [{"atoms": "Ge3–H22", "length_ang": 1.939, "bond_order": 0.45}, {"atoms": "F5–H17", "length_ang": 1.333, "bond_order": 0.26}, {"atoms": "O8–H17", "length_ang": 1.073, "bond_order": 0.58}, {"atoms": "O8–H22", "length_ang": 1.165, "bond_order": 0.47}]}, "the products' complex"], "barrier_at_25_C_kJ_per_mol": {"ωB97M-V": 94.3, "PBE0-D3(BJ)": 101.6, "r²SCAN-D4": 87.6, "LC-ωPBE-D3(BJ)": 112.5, "CCSD(T)": 108.3, "ωB97M-V in C-PCM": 95.7}}, "net_reaction": {"about": "That bond's reaction with the neutral reagent, between separate molecules in the continuum with no explicit water, each at 1 mol/L but for water, which is pure. Against eight measured equilibria, ωB97M-V's net reactions are 28 kJ/mol (109%) too favourable for the four in which HF replaces a borate's OH, and 6 (47%) off on average for the rest. Against the NBS tables (Wagman et al., J. Phys. Chem. Ref. Data 11, Suppl. 2, 1982), ωB97M-V in SMD hydrates a lone HF 14 kJ/mol (43%) too weakly, and a water 4 kJ/mol (16%) too strongly, which by itself makes the side with HF too high.", "smiles": "F + [GeH3][SiH2][GeH3] >> F[SiH2][GeH3] + [GeH4]", "free_energy_at_25_C_kJ_per_mol": {"ωB97M-V": -91.7, "PBE0-D3(BJ)": -72.5, "r²SCAN-D4": -87.4, "LC-ωPBE-D3(BJ)": -81.4, "CCSD(T)": -86.2, "ωB97M-V in C-PCM": -91.9}, "energy_without_thermal_terms_by_ωB97M-V_kJ_per_mol": -83.6}, "other_saddles_or_held_points": {"about": "These are the structures' own B3LYP-D4 energies, with no thermal terms, above the reactants' complex. None is on the paths above.", "list": [{"between": ["the products' complex", "intermediate 1"], "is_a_saddle": true, "energy_kJ_per_mol": 88.0, "changing_bonds_ang": ["Si–Ge 3.69", "Ge–H 1.94", "F–H 1.33", "O–H 1.07", "O–H 1.18"]}, {"between": ["the reactants' complex", "intermediate 2"], "is_a_saddle": true, "energy_kJ_per_mol": 90.1, "changing_bonds_ang": ["Si–Ge 3.02"]}]}, "starts_in_the_search": 9330, "doubts": ["Some of these results are doubtful; see the notes after them."], "series": ["Si–GeH₃, with H or GeH₃ on the centre, in which what changes is the number of GeH₃ groups on the centre", "Si(GeH₃)–GeH₃, with H or OH on the centre, in which what changes is the number of OH groups on the centre", "Si(GeH₃)–GeH₃, with H or F on the centre, in which what changes is the number of F groups on the centre", "MH₂ with two M′H₃ groups, one of which leaves, in which what changes is the elements M and M′", "SiH₂(GeH₃)–GeH₃ with each etchant"], "structures_ang": {"the separate cluster": ["Ge -1.961 -0.333 0.190", "Si 0.163 0.576 0.803", "Ge 1.845 -0.081 -0.761", "H -2.370 0.162 -1.212", "H -1.897 -1.874 0.157", "H -3.062 0.081 1.189", "H 0.534 0.108 2.167", "H 0.075 2.062 0.844", "H 1.973 -1.617 -0.805", "H 3.225 0.506 -0.394", "H 1.476 0.410 -2.177"], "the reactants' complex": ["Ge -1.008 -1.677 1.959", "Si 1.091 -1.023 1.019", "Ge 1.813 1.021 2.022", "F 0.726 2.446 -1.233", "F 1.660 1.068 -2.797", "O -1.530 1.522 -0.224", "O -0.037 -0.977 -3.440", "O -2.142 -0.771 -1.591", "H -1.742 -2.695 1.057", "H -0.807 -2.320 3.347", "H -1.926 -0.449 2.132", "H 2.101 -2.087 1.270", "H 0.959 -0.856 -0.449", "H 2.221 0.772 3.490", "H 3.024 1.632 1.286", "H 0.670 2.057 2.020", "H 1.208 1.743 -2.029", "H -0.664 1.869 -0.560", "H -1.398 1.379 0.725", "H -0.767 -0.913 -2.784", "H 0.576 -0.248 -3.203", "H -2.109 -1.517 -0.973", "H -1.921 0.025 -1.045"], "saddle 1": ["Ge 0.544 -1.396 -0.717", "Si -0.991 -1.019 1.078", "Ge -0.927 -3.337 1.948", "F -1.136 0.934 0.433", "F 2.896 1.034 1.354", "O 1.019 2.387 0.646", "O 1.024 3.007 -2.023", "O -1.332 1.597 -2.118", "H 1.193 -0.134 -1.325", "H 1.693 -2.330 -0.265", "H -0.182 -2.132 -1.870", "H -0.510 -0.384 2.330", "H -2.448 -1.020 0.789", "H 0.456 -3.795 2.509", "H -1.283 -4.454 0.917", "H -1.907 -3.619 3.133", "H 2.105 1.594 1.041", "H 0.193 1.830 0.631", "H 1.122 2.680 -0.294", "H 0.164 2.536 -2.165", "H 0.839 3.937 -2.222", "H -1.222 0.785 -2.637", "H -1.310 1.298 -1.173"], "intermediate 1": ["Ge 0.581 -1.389 -0.687", "Si -1.005 -0.978 1.056", "Ge -0.943 -3.320 1.915", "F -1.138 0.910 0.460", "F 2.928 0.979 1.297", "O 1.051 2.364 0.639", "O 1.016 2.992 -2.023", "O -1.383 1.653 -2.089", "H 1.116 -0.147 -1.435", "H 1.809 -2.150 -0.130", "H -0.050 -2.321 -1.752", "H -0.552 -0.396 2.345", "H -2.458 -1.028 0.747", "H 0.430 -3.796 2.494", "H -1.295 -4.448 0.890", "H -1.933 -3.607 3.093", "H 2.139 1.550 1.006", "H 0.221 1.820 0.643", "H 1.135 2.658 -0.304", "H 0.140 2.548 -2.153", "H 0.858 3.928 -2.217", "H -1.323 0.856 -2.637", "H -1.345 1.322 -1.158"], "held point 1": ["Ge 0.847 1.920 1.550", "Si 1.958 0.246 0.251", "Ge -0.488 2.209 -2.076", "F -0.839 -2.630 -1.726", "F 3.047 -0.495 1.243", "O 0.002 -3.421 0.791", "O -1.503 -1.305 1.741", "O -1.850 -0.644 -0.865", "H 1.541 2.017 2.928", "H 0.944 3.297 0.869", "H -0.636 1.582 1.782", "H 1.088 -0.839 -0.243", "H 2.764 0.815 -0.854", "H -1.231 3.511 -1.522", "H 0.882 2.962 -2.403", "H -1.072 2.326 -3.562", "H 0.958 -3.278 0.877", "H -0.196 -3.228 -0.150", "H -0.900 -2.059 1.527", "H -0.960 -0.673 2.236", "H -1.741 -0.744 0.120", "H -1.338 0.172 -1.131", "H -1.277 -1.740 -1.382"], "intermediate 2": ["Ge 0.773 1.975 1.582", "Si 1.832 0.563 -0.025", "Ge -0.981 2.051 -1.911", "F -1.360 -2.581 -1.669", "F 2.799 -0.457 0.859", "O 0.502 -3.267 0.251", "O -0.574 -1.214 1.750", "O -2.158 -0.722 -0.398", "H -0.758 1.983 1.429", "H 1.119 1.508 3.013", "H 1.280 3.425 1.424", "H 0.967 -0.359 -0.783", "H 2.799 1.264 -0.902", "H -0.517 2.314 -3.423", "H -1.156 3.604 -1.563", "H 0.536 2.009 -1.348", "H -0.080 -3.101 -0.521", "H 1.391 -3.026 -0.052", "H -1.044 -1.580 2.514", "H -0.134 -1.988 1.320", "H -1.620 -0.782 0.438", "H -1.891 0.131 -0.847", "H -1.726 -1.750 -1.140"], "saddle 2": ["Ge 1.414 -2.354 0.357", "Si 0.884 -1.176 -1.650", "Ge 1.288 2.100 0.924", "F 2.405 -0.684 -2.145", "F -1.341 -1.850 -1.100", "O -2.381 -0.226 0.240", "O -2.005 2.163 -0.900", "O -0.931 0.071 2.441", "H 2.635 -1.713 1.052", "H 1.801 -3.811 0.008", "H 0.262 -2.418 1.374", "H 0.481 -2.008 -2.803", "H 0.188 0.118 -1.544", "H 0.554 2.831 -0.313", "H 2.536 1.640 0.036", "H 1.987 3.449 1.434", "H -1.850 -1.061 -0.442", "H -1.859 -0.146 1.097", "H -0.481 -0.772 2.618", "H -2.028 2.122 -1.870", "H -1.078 2.401 -0.685", "H -2.272 0.658 -0.216", "H -0.208 0.665 2.086"], "intermediate 3": ["Ge 1.379 -2.366 0.372", "Si 0.684 -1.340 -1.681", "Ge 1.263 2.117 0.938", "F 2.334 -0.968 -2.113", "F -1.111 -1.740 -1.256", "O -2.325 -0.152 0.245", "O -2.034 2.186 -0.801", "O -0.917 0.021 2.358", "H 2.427 -1.516 1.129", "H 2.065 -3.732 0.101", "H 0.236 -2.659 1.377", "H 0.487 -2.185 -2.886", "H 0.276 0.085 -1.723", "H 0.516 2.846 -0.293", "H 2.516 1.681 0.047", "H 1.936 3.474 1.461", "H -1.853 -0.818 -0.368", "H -1.775 -0.110 1.124", "H -0.478 -0.833 2.511", "H -2.107 2.169 -1.769", "H -1.101 2.437 -0.621", "H -2.236 0.769 -0.194", "H -0.183 0.633 2.045"], "saddle 3": ["Ge 1.450 -2.375 0.351", "Si 0.752 -1.373 -1.717", "Ge 1.162 2.055 0.960", "F 2.411 -0.912 -2.080", "F -0.983 -1.866 -1.369", "O -2.383 -0.236 0.138", "O -2.017 2.186 -1.042", "O -0.932 -0.006 2.116", "H 2.556 -1.569 1.075", "H 2.049 -3.790 0.125", "H 0.313 -2.576 1.388", "H 0.680 -2.206 -2.947", "H 0.301 0.041 -1.764", "H 0.570 2.872 -0.282", "H 2.514 1.633 0.247", "H 1.736 3.323 1.728", "H -1.908 -0.870 -0.460", "H -1.592 -0.132 1.250", "H -0.479 -0.861 2.254", "H -1.120 2.442 -0.748", "H -2.596 2.887 -0.703", "H -2.312 0.648 -0.310", "H -0.170 0.683 1.789"], "the products' complex": ["Ge 0.861 -1.597 0.805", "Si 0.250 0.304 2.139", "Ge 2.630 1.913 -0.891", "F -1.394 0.350 1.260", "F 1.776 0.288 2.995", "O -2.419 -1.216 -2.270", "O -1.410 1.164 -1.311", "O -2.990 -1.752 0.463", "H 0.253 -1.596 -0.617", "H 2.394 -1.742 0.632", "H 0.388 -2.921 1.464", "H -0.515 0.103 3.397", "H 0.479 1.682 1.635", "H 3.671 2.170 -1.997", "H 3.346 1.480 0.398", "H 1.830 3.201 -0.632", "H -1.672 -1.774 -2.534", "H -2.009 -0.354 -2.011", "H -2.433 -1.037 0.833", "H -0.479 1.290 -1.552", "H -1.386 0.918 -0.358", "H 1.674 0.797 -1.344", "H -2.848 -1.667 -0.505"], "saddle 4": ["Ge -0.583 1.475 1.267", "Si 1.188 -0.045 1.778", "Ge -1.676 -2.295 1.228", "F 2.591 0.809 1.536", "F 0.592 0.342 -1.663", "O -0.802 2.392 -2.570", "O 3.145 0.975 -1.391", "O -0.578 -1.761 -1.625", "H -1.675 0.846 0.388", "H -0.002 2.710 0.550", "H -1.236 1.952 2.583", "H 1.334 -1.224 0.902", "H 1.254 -0.428 3.208", "H -3.132 -1.878 1.678", "H -1.592 -3.700 1.950", "H -0.876 -1.447 2.316", "H -0.066 -0.818 -1.630", "H -0.692 2.371 -3.531", "H -0.276 1.619 -2.240", "H 2.195 0.725 -1.510", "H 3.248 1.038 -0.428", "H -1.021 -1.978 -0.570", "H -1.340 -1.682 -2.226"]}, "notes_on_the_results": {"doubts": ["The highest point of the climb is held point 1, and no saddle, so the barrier is only a rough one."]}, "run_times": ["search by a learned potential (OrbMol-v2) plus a model of solvation, 3 runs (11 to 23 atoms): 15 to 1,472 s each on 16 vCPUs (AMD EPYC, Intel Xeon).", "convergence of saddles, with the descents to their ends, by B3LYP-D4 in C-PCM water, in PySCF, 7 runs (23 atoms): 368 to 1,477 s each on 8 vCPUs (AMD EPYC, Intel Xeon).", "relaxation of the lowest candidates by B3LYP-D4 in C-PCM water, in PySCF, 7 runs (23 atoms): 47 to 767 s each on 8 vCPUs (AMD EPYC, Intel Xeon).", "vibrations by B3LYP-D4 in C-PCM water, in PySCF, 10 runs (23 atoms): 534 to 679 s each on 16 vCPUs (AMD EPYC, Intel Xeon).", "relaxation of the lowest candidates by B3LYP-D4 in C-PCM water, in PySCF, 5 runs (2 to 12 atoms): 12 to 105 s each on 4 vCPUs (AMD EPYC).", "vibrations by B3LYP-D4 in C-PCM water, in PySCF, 5 runs (2 to 12 atoms): 7 to 201 s each on 4 vCPUs (AMD EPYC).", "search by a learned potential (OrbMol-v2) plus a model of solvation, 3 runs (2 to 8 atoms): 11 to 27 s each on 4 vCPUs (AMD EPYC).", "def2-TZVPD single points in PySCF, in four functionals in SMD water, and in ωB97M-V also in C-PCM and a vacuum, 15 runs (2 to 23 atoms): 11 to 662 s each on 4 vCPUs (AMD EPYC, Intel Xeon)."]}